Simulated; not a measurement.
{"title": "Sc dissolved in Au", "series": ["Guests in Au, on the host's site", "Sc in elemental metals, on the host's site"], "method": "Plane-wave PAW DFT in our DFT code, in a neutral periodic cell of the ideal crystal, of fixed size, at 0 K, with no zero-point energy or spin–orbit coupling. The learned potential PET-MAD-S 1.6 proposed starting structures, and gives none of the values. r²SCAN relaxed them with quicker settings: a 2×2×2 k-mesh, a smearing of 0.2 eV, coarser grids, larger cores for a host's late metals, and plane waves that fade out around 390 eV. r²SCAN's energies are single points at those structures, on a 6×6×6 mesh (interpolated from a coarser one) with that cutoff at 450 eV and a search for lower electronic and magnetic states, and are extrapolated from a smearing of 0.1 eV to none. PBEsol, RPBE and optB86b-vdW gave single points on the coarse mesh, with spin only where r²SCAN has moments and with those structures stretched to each one's own lattice, and take r²SCAN's correction for the mesh.", "definitions": "A solution energy is that of putting one guest atom in the crystal, and is positive where that costs energy. The guest comes from hexagonal close-packed Sc. A removed host atom joins the host. A relaxation volume is by how much the defect would swell a free crystal, from the cell's pressure. The strain energy is roughly what that swelling would take off the solution energy, and hasn't been taken off. A route's highest saddle includes the making of any vacancy, and so is its activation energy in equilibrium, along its easiest direction. Routes and sites that aren't listed aren't compared, and may be lower.", "known_errors": "These solution energies haven't been checked against measurements. In metals, solutes' activation energies by vacancies were on average 6% off the measured ones, and their differences 74%. That misses our mark for the differences. In tests, a final mesh 1.6 times as dense moved 9 solution energies by 0.03 eV on average (0.9% of their size, and 0.06 eV at most). Cells of twice the size moved 15 solution energies by 0.05 eV on average (1.4% of their size, and 0.19 eV at most). VASP in our DFT code's place moved 9 solution energies by 0.01 eV on average (0.3% of their size, and 0.03 eV at most).", "host": {"name": "Au", "structure": "face-centred cubic", "space_group": "Fm-3m (225)", "r²SCAN lattice constants, Å": [4.125, 4.125, 4.125], "r²SCAN bulk modulus, GPa": 154, "supercell": "108 sites, at least 12.37 Å from their images"}, "sites": {"on the Au site": {"solution energy, eV": {"r²SCAN": -2.54, "PBEsol": -2.67, "RPBE": -2.31, "optB86b-vdW": -2.58}, "agreement": "r²SCAN, PBEsol, RPBE and optB86b-vdW put it from -2.67 to -2.31 eV, a spread of 14% of r²SCAN's value.", "in r²SCAN": {"guest's nearest atoms' distances, Å": {"Au": [2.9, 2.9, 2.9, 2.9, 2.9, 2.9, 2.9, 2.9, 2.9, 2.9, 2.9, 2.9]}, "guest's Bader charge, e": 1.74, "guest's Bader volume, Å³": 10.0, "guest's moment, μB": 0.0, "relaxation volume, Å³": 1.9, "those distances in the perfect crystal, Å": {"Au": [2.92, 2.92, 2.92, 2.92, 2.92, 2.92, 2.92, 2.92, 2.92, 2.92, 2.92, 2.92]}, "guest's distance from the site, Å": 0.0, "largest move of a host atom, Å": 0.02, "strain energy of the fixed cell, eV": 0.0, "atoms around the guest (x y z from it, Å)": "Au 2.05 0.00 2.05; Au -2.05 -2.05 0.00; Au 0.00 -2.05 2.05; Au -2.05 0.00 2.05; Au 2.05 -2.05 0.00; Au 0.00 2.05 2.05; Au -2.05 2.05 0.00; Au 2.05 0.00 -2.05; Au -2.05 0.00 -2.05; Au 2.05 2.05 0.00; Au 0.00 2.05 -2.05; Au 0.00 -2.05 -2.05"}}}, "compared": {"each route's highest saddle over the guest on its lowest site, eV": {"by vacancies": {"r²SCAN": 1.31, "PBEsol": 1.61, "RPBE": 1.13, "optB86b-vdW": 1.55}}}, "run_times": ["r²SCAN relaxation of the perfect supercell, in our DFT code (108 atoms): 112 s on 16 vCPUs (AMD EPYC).", "r²SCAN single points at the full cutoff, on the fine mesh with a search for lower electronic states, and on the coarse mesh, in our DFT code, 2 runs (108 atoms): 39 to 40 s each on one H100.", "single points in PBEsol, RPBE, optB86b-vdW, in our DFT code, 2 runs (108 atoms): 11 to 16 s each on one H100.", "relaxations of a reference crystal or molecule in each functional, in our DFT code, 4 runs (1 to 2 atoms): 8 to 20 s each on 8 vCPUs (AMD EPYC, Intel Xeon).", "a search for single sites' forms with the learned potential PET-MAD-S 1.6, which only proposes structures (108 atoms): 143 s on 4 vCPUs (AMD EPYC).", "r²SCAN relaxations of one site, in our DFT code (108 atoms): 139 s on 8 vCPUs (AMD EPYC 9755)."]}